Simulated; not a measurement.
{"formula": "Li3N", "space_group": "P6/mmm", "property": "the elastic constants, and the bulk, shear and Young's moduli", "method": {"name": "small strains, starting from the crystal as relaxed in rVV10", "program": "VASP 6.6.1", "run_in": "rVV10", "as_run": ["VASP strained the relaxed crystal, in rVV10."], "in_general": "The cell is strained slightly along each independent direction, its atoms are relaxed, and the elastic constants are read from the stresses, in the ground state's own method and magnetic order. The moduli are Hill's means for a dense polycrystal at 0 K. They say how a perfect crystal gives at first, and nothing of when it yields or breaks. Our DFT code, VASP or ABINIT gives the forces and stresses, and our own scripts fit the constants to them. Outside our DFT code they also relax the atoms, and they correct VASP's stress for its cutoff."}, "notes": ["VASP strained the relaxed crystal, in rVV10."], "caution": "Some of these results are doubtful; see the notes after them.", "values": {"bulk_modulus_in_GPa": null, "shear_modulus_in_GPa": null, "Young's_modulus_in_GPa": null}, "structure": {"cell": {"a": 3.631, "c": 3.859}, "sites": [["Li", "1a", 0, 0, 0], ["Li", "2d", "1/3", "2/3", 0.5], ["N", "1b", 0, 0, 0.5]], "relaxed_in": "rVV10", "starting_structure": "a measured one from the Crystallography Open Database"}, "notes_on_the_results": {"notes": ["Stiffness: no reliable result. Two cells with opposite strains lie on average 0.05 meV per atom lower than they would if their stress were linear in the strain, so the stresses give no reliable elastic constants. That happens where the atoms are about to shift off their places, and any strain of that kind tips them.", "A linear fit to the stresses all the same gives, in GPa, C₁₁ = 111, C₁₂ = 25.7, C₁₃ = 6.5, C₃₃ = 146, C₄₄ = 16.5 (atoms relaxed under strains of about 1%, x along a and y in the plane of a and b). Hill's mean of those gives a bulk modulus of 49.4 GPa and a shear modulus of 32.2 GPa. These numbers may be far off, and don't count as results."]}, "run_times": {"this_calculation": ["The learned potential PET-OMat, finite-difference Hessian to precondition DFT's relaxation, 5 runs (4 atoms): 1 to 11 s each on 4 vCPUs (AMD EPYC), summing to 25 s.", "VASP, rVV10 relaxation in a fixed cell for the elastic constants, 5 runs (4 atoms, 8×8×8 k-mesh): from 15 s (1 step) to 2.0 min (12 steps) on 16 vCPUs, summing to 3.4 min.", "Together these used 56 vCPU-minutes."]}}